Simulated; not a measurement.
{"property": "binding of a point defect to a dislocation", "host": "GaP", "host_structure": "zinc-blende", "dislocation": "90° Shockley partial", "burgers_vector": "1/6⟨112⟩, 2.23 Å long", "line": "⟨110⟩", "glide_plane": "{111}", "core": "P core", "form": "glide set, with the double-period reconstruction", "defect": "As in place of Ga", "series": ["Substitutes for Ga, and its vacancy, at the 90° Shockley partial (P core; double period) in GaP, by defect", "As in place of Ga at the dislocations of GaP, by dislocation"], "definition": "The defect's energy in the perfect crystal less that at its best place found at the core, each over the same cell without it, so that a positive value means attraction. The defect is defined by the atoms added and removed, and may take any shape. The main value has the Fermi level at the middle of each method's own gap, and on each side the charge that HSE06 makes stable there, among those found. The cores' own bands keep their filling.", "cell": "A periodic cell of 576 atoms, 15.4 Å long along the line, has two straight dislocations of opposite sign, joined by a ribbon of intrinsic stacking fault. Each lies 19 Å from the nearest other, and the cell was strained to cancel its mean stress, except along the line. The two cores are chemically unlike, and can carry opposite charges, which shifts each one's electrostatic potential. One dislocation takes the defect.", "method": "Plane-wave PAW DFT in our DFT code, at 0 K, with no vibrations or spin–orbit coupling. Every run has a cutoff of 330 eV (the middle of its fade, and below the program's default for many elements) and Gaussian smearing of 0.01 eV. r²SCAN relaxed the structures, at its own lattice. The values in HSE06 and a dielectric-dependent r²SCAN hybrid (10.7% exact exchange, which is 1/ε∞ in r²SCAN) are single points on those. Each supercell's energy follows our DFT code's search for lower electronic states, magnetic ones included. The reference is a perfect supercell of 576 atoms with the same length along the line. Forces are under 0.02 eV/Å, at the k-point (¼, ¼, ¼). Charged cells have Kumagai and Oba's correction, with r²SCAN's static permittivity (a mean of 11.4), and the two cells are aligned by the potential at the atoms farthest from the cores. A charge counts only where our own test finds its carriers bound to the defect, and not spread through the cell or along a core. A carrier that only a hybrid's own relaxation would trap is missed.", "search": "At the core the learned potential PET-MAD made 65 relaxations, from unlike sites and from random leaps. At each charge of the main search another learned potential relaxed 45 starts. DFT relaxed 44 structures: the lowest of those and some sites picked for their strain or bonding, and at other charges its own lowest and some with a bond opened, and some for their likeness to the crystal's best, and some in or beside the form in which the clean core traps a pair of carriers. The perfect crystal was searched likewise, with 13 in DFT.", "known_errors": "This kind of calculation missed its small check against measurements. In Si, r²SCAN binds neutral O 44% and neutral B 90% more strongly than measured, and neutral Au 53% more weakly, though measurements average over sites. A weaker check of sites, mostly against images of nitride alloys, passed with 9 of 10: in eight cases in GaN, AlN and diamond (four from one experiment) r²SCAN puts the solute on the observed side of the core, as its size alone would, and in GaN it picks the dislocation that gathers more Al, but not the one that gathers more Mg. Binding energies in other hosts, and the charge levels, are unchecked. In 15 repeats, a cell with 1.8 times the atoms changed r²SCAN's binding by 0.025 eV (3%) on average, and by up to 0.08 eV (20%) for a charged dopant in GaAs. In 5, a longer line changed it by 0.016 eV (1%) on average. In 29 random cases, two searches from different seeds, one twice as wide and neither with exchanges of atoms, gave main values within 0.05 eV in 25. For a vacancy and an interstitial in SiC they differed by 0.6 and 0.7 eV (19 and 66%). In 6 cases the energy at some charge differed by over 0.1 eV, so the other charges and the levels are less sure. On 67 bindings in 14 semiconductors, r²SCAN in VASP differed by 0.024 eV (2%) on average, and at most by 0.18 eV (43%), for Cu in InP. That leaves out five in which VASP ended in another spin state, and those in which it gave no value. In 58 tests of r²SCAN, PBEsol and RPBE on small cells, these settings gave forces within 0.5% of those at 600 eV with the default cores.", "doubts": ["A charged defect's binding here includes the electrostatic potential of a charged line, which depends on the distance to the other core, and in a real crystal on its screening.", "Some of these results are doubtful; see the notes after them."], "charge": {"at_the_core": -2, "in_the_perfect_crystal": 1}, "binding_energy_eV": {"r²SCAN": 2.14, "HSE06": 1.87, "dielectric-dependent r²SCAN hybrid": 2.1}, "agreement": "All find attraction. They span 0.27 eV, or 13% of their mean size.", "by_charge": {"+2": {"r²SCAN at the core": "4 P at 2.31–2.35 Å, 0.0 μB, but not stable while the clean core is neutral, so the core itself may hold these carriers", "r²SCAN in the perfect crystal": "4 P at 2.36 Å, 0.0 μB"}, "+1": {"r²SCAN at the core": "4 P at 2.34–2.49 Å, 1.0 μB, and metastable, as freeing carriers to a band gains 0.55 eV", "r²SCAN in the perfect crystal": "4 P at 2.44–2.45 Å, 1.0 μB"}, "0": {"r²SCAN at the core": "4 P at 2.33–2.74 Å, 0.0 μB", "r²SCAN in the perfect crystal": "4 P at 2.50–2.52 Å, 0.0 μB", "binding_eV": {"r²SCAN": 1.31, "HSE06": 1.39}}, "−1": {"r²SCAN at the core": "3 P at 2.30–2.43 Å, 1.0 μB", "r²SCAN in the perfect crystal": "4 P at 2.47–2.78 Å, 1.0 μB", "binding_eV": {"r²SCAN": 2.47}}, "−2": {"r²SCAN at the core": "3 P at 2.39–2.47 Å, 0.0 μB", "r²SCAN in the perfect crystal": "4 P at 2.45–3.04 Å, 0.0 μB, and metastable, as freeing carriers to a band gains 0.09 eV"}, "−3": {"r²SCAN at the core": "4 P at 2.46–2.60 Å, 1.0 μB, but not stable while the clean core is neutral, so the core itself may hold these carriers", "r²SCAN in the perfect crystal": "not calculated"}}, "charge_levels": {"about": "Transitions between the charges that count, in eV above the perfect crystal's valence edge, so with no shallow, hydrogen-like ones. HSE06 has only the charges that r²SCAN makes stable, or nearly so, in or near its gap, at the core or in the crystal. The core's are given only within the window in which the clean core stays neutral, as judged by the clean array's bands and by opening a bond to trap two carriers. Here it's narrowed by a deeper trap, which separate runs found by relaxing a guest's charged form without the guest.", "r²SCAN": {"crystal's_gap": 1.85, "in_the_perfect_crystal": {"+2/+1": 0.43, "+1/0": 0.87}, "window": [0.45, 0.92], "at_the_core": {"0/−2": 0.54}, "binding_eV_with_the_Fermi_level_at_the_window's_ends": [0.89, 2.08]}, "HSE06": {"crystal's_gap": 2.23, "in_the_perfect_crystal": {"+2/+1": 0.8, "+1/0": 1.19, "0/−1": 2.19}, "window": [0.52, 1.25], "at_the_core": {"0/−2": 0.85}, "binding_eV_with_the_Fermi_level_at_the_window's_ends": [0.45, 2.2]}}, "by_place": {"about": "r²SCAN's binding at each unlike place that it relaxed, with the charge 0 there and in the perfect crystal.", "columns": ["x from the core's middle (Å)", "y", "the clean site's volume (% over the crystal's)", "nearest atoms", "binding (eV)"], "rows": [[4.1, 0.6, 6.4, "4 P at 2.33–2.74 Å", 1.31], [0.2, -2.4, -0.4, "4 P at 2.35–2.61 Å", 1.27], [0.8, 0.6, 4.0, "4 P at 2.34–2.88 Å", 1.14], [0.6, 0.6, 3.7, "4 P at 2.37–2.68 Å", 0.88], [3.6, -2.5, -1.3, "4 P at 2.36–2.62 Å", 0.56], [-11.0, -8.8, 0.0, "4 P at 2.47–2.56 Å", 0.03, "between the dislocations"], [-2.1, -5.9, -3.9, "4 P at 2.37–2.55 Å", -0.11], [-2.7, -5.4, -3.9, "3 P at 2.29–2.31 Å", -0.43]]}, "structures_in_r²SCAN": {"about": "Of the main states. Atoms are given in Å from the guest, with z along the line, and at the core y normal to {111}. The crystal's nearest neighbours are 2.36 Å apart. A Löwdin charge depends on its basis, and suits only a comparison of the two places.", "clean_core": {"period_ang": 7.71, "in_7.71_ang_of_line": {"rings_of_3_4_5_or_7_atoms": {"5": 4, "7": 8}, "atoms_without_their_four_usual_neighbours": {"P bonded to 3 Ga and 1 P": 4}}, "shortest_and_longest_bonds_ang": {"Ga–P": [2.29, 2.49], "P–P": [2.25, 2.25]}, "least_and_greatest_bond_angle_deg": [93, 133]}, "at_the_core": {"ang_from_the_core's_middle": 0.8, "side": "level with its middle", "clean_site's_Voronoi_volume_percent_over_the_crystal's": 4.0, "clean_site's_neighbours": {"P": 4}, "electron's_potential_energy_at_the_clean_site_over_the_far_atoms'_eV": -0.59, "nearest_atoms": "3 P at 2.39–2.47 Å", "ang_off_its_site": 1.37, "host_atoms_that_moved_over_0.3_bonds": 4, "Lowdin_charge_e": 0.26, "moment_added_to_the_cell_muB": 0.0, "charge_correction_eV": 0.26, "atoms": ["As 0.00 0.00 0.00", "P 0.20 -0.75 -2.26", "P 2.39 -0.52 0.14", "P -0.38 2.44 0.04", "P -1.29 -0.67 2.76", "P -3.20 -0.60 0.02", "Ga -0.45 -3.03 -1.84", "P 0.44 -3.68 0.23", "Ga -0.71 -2.93 2.22", "Ga 1.85 3.36 0.08", "Ga 3.47 0.29 -1.77", "Ga 2.62 -2.91 0.14", "Ga -1.25 0.27 -3.78", "Ga 3.44 0.32 2.03", "Ga -1.62 3.13 2.04", "P 2.18 -0.74 -3.41", "Ga -1.75 3.31 -1.81"]}, "in_the_perfect_crystal": {"nearest_atoms": "4 P at 2.44–2.45 Å", "ang_off_its_site": 0.0, "host_atoms_that_moved_over_0.3_bonds": 0, "Lowdin_charge_e": 0.32, "moment_added_to_the_cell_muB": 1.0, "guest's_Hirshfeld_moment_muB": 0.1, "charge_correction_eV": 0.07, "atoms": ["As 0.00 0.00 0.00", "P 0.00 2.44 0.00", "P 1.15 -0.81 2.00", "P 1.15 -0.81 -2.00", "P -2.31 -0.81 0.00", "Ga -0.02 0.02 -3.89", "Ga -0.02 0.02 3.89", "Ga 1.11 -3.19 1.93", "Ga 1.11 -3.19 -1.93", "Ga -1.13 3.16 -1.96", "Ga -1.13 3.16 1.96", "Ga -2.23 -3.19 0.00", "Ga 2.27 3.16 0.00", "Ga -3.36 0.02 1.96", "Ga -3.36 0.02 -1.96", "Ga 3.38 0.02 1.93", "Ga 3.38 0.02 -1.93"]}}, "notes_on_the_results": {"doubts": ["Atoms over two bonds from the defect moved by up to 1.2 Å, so the core has shifted or been rebuilt, and the value holds for one defect in each 15 Å of line.", "In r²SCAN the clean cell would itself take up charge at that Fermi level, so the neutral line isn't the true reference there."]}, "run_times": ["r²SCAN relaxation of the host alone in the dipole's cell, with a search for lower electronic states, in our DFT code (576 atoms): 44 s on one H200.", "a search of a defect's sites and shapes, with the learned potential PET-MAD, 2 runs (576 atoms): 115 to 455 s each on 16 vCPUs (AMD EPYC, Intel Xeon).", "r²SCAN relaxation of the defect in the dipole's cell, with a search for lower electronic states, in our DFT code, 44 runs (576 atoms): 48 to 423 s each on one H100.", "relaxations with a learned potential, and not DFT, 11 runs (576 atoms): 3 to 15 s each on one shared H100.", "r²SCAN relaxation of the host after the guest has left, in the dipole's cell, with a search for lower electronic states, in our DFT code, 6 runs (576 atoms): 55 to 213 s each on one H100.", "HSE06 single point of the defect in the dipole's cell, with a search for lower electronic states, in our DFT code, 4 runs (576 atoms): 108 to 111 s each on one H100.", "HSE06 single point of the host alone in the dipole's cell, with a search for lower electronic states, in our DFT code (576 atoms): 79 s on one H200.", "r²SCAN relaxation of carriers that the clean core traps, in the dipole's cell, with a search for lower electronic states, in our DFT code, 2 runs (576 atoms): 50 to 233 s each on one H100.", "HSE06 single point of carriers that the clean core traps, in the dipole's cell, with a search for lower electronic states, in our DFT code (576 atoms): 93 s on one H100.", "dielectric-dependent r²SCAN hybrid single point of the defect in the dipole's cell, with a search for lower electronic states, in our DFT code (576 atoms): 133 s on one H100.", "dielectric-dependent r²SCAN hybrid single point of the host alone in the dipole's cell, with a search for lower electronic states, in our DFT code (576 atoms): 105 s on one H200.", "r²SCAN relaxation of the host alone in the perfect supercell, with a search for lower electronic states, in our DFT code (576 atoms): 35 s on one H200.", "r²SCAN relaxation of the defect in the perfect supercell, with a search for lower electronic states, in our DFT code, 13 runs (576 atoms): 47 to 135 s each on one H100.", "HSE06 single point of the defect in the perfect supercell, with a search for lower electronic states, in our DFT code, 5 runs (576 atoms): 107 to 122 s each on one H100.", "HSE06 single point of the host alone in the perfect supercell, with a search for lower electronic states, in our DFT code (576 atoms): 79 s on one H200.", "dielectric-dependent r²SCAN hybrid single point of the defect in the perfect supercell, with a search for lower electronic states, in our DFT code (576 atoms): 141 s on one H100.", "dielectric-dependent r²SCAN hybrid single point of the host alone in the perfect supercell, with a search for lower electronic states, in our DFT code (576 atoms): 112 s on one H200."]}